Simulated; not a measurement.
{"material": "amorphous SiO₂/largely crystalline HfO₂ with an oxide layer of 50% Hg and 50% Zr", "family": "dipole layers between amorphous silica and largely crystalline hafnia", "design": {"dopant": "Zr", "codopant": "Hg", "share": 50}, "added_cations_1e14_per_cm2": {"Hg": 3.63, "Zr": 3.63}, "method": "Learned potentials made this structure. NEP89 quenched the two films, and PET-MAD relaxed them, and then, with every mass set to 25 u, melted the middle of the stack at 5000 K, held it at 3200 K for 4.5 ps, cooled it to 1400 K in 9 ps and then to 100 K, and relaxed it. r²SCAN at 500 eV (PAW, Γ point, dipole correction) then relaxed it for up to 12 steps, towards 0.12 eV/Å. Atoms tagged 0 stayed where the potentials put them, and those tagged 2 moved as one body. The undoped stacks' and crystalline oxides' values were calculated beforehand in the DFT code, with the same PAW files. A threshold shift is the vacuum step of a blank, which is the same stack with a layer of HfO₂, less this stack's.", "check_against_measurements": "This method missed its check: for six elements, differences between mean shifts were 0.32 V off, where 0.25 was allowed and predicting no change gives 0.44. That supports a large change's direction, and not its size. The other quantities are unchecked. No measured shift was compared for Hg. No measured shift was compared for Zr.", "limits": "There is no silicon channel, gate metal or fixed charge, and the layer was put at the interface by hand. The potentials have no explicit long-range electrostatics. PET-MAD's energies favour large dipoles more than r²SCAN's do, so it probably exaggerates differences between layers. The slab's free faces can set its gap. The melt's height is fixed by an assumed volume for each oxide, which the added thickness mostly repeats.", "note": "This is one small glass. Its step scatters from glass to glass by 0.6 to 1.2 V, depending on the layer, so only the mean of many is a prediction. A state's shares are as the DFT code divides it among the atoms, and another division would give other shares.", "zero_of_the_shifts": "The blank only adds HfO₂ to HfO₂, which should shift nothing, yet its vacuum step lies 0.26 ± 0.05 V from that of the stack with no layer, for an unknown cause. So the zero of these shifts is unsure by about that much, and those from the blank were mostly more negative than the measured ones.", "left_out_of_the_mean_because": "the gap was under 0.2 eV", "r2SCAN": {"vacuum_step_hafnia_less_silica_eV": -1.403, "slab_gap_eV": 0.03, "highest_filled_state_shares": {"Si": 0.0, "O": 0.95, "Hf": 0.04, "Zr": 0.0, "Hg": 0.0}, "lowest_empty_state_shares": {"Si": 0.0, "O": 0.95, "Hf": 0.04, "Zr": 0.01, "Hg": 0.0}, "threshold_shift_V": -0.29, "largest_force_left_eV_per_angstrom": 0.383, "dopants": {"Hg": {"effective_coordination_number": 2.14, "oxygen_bond_angstrom": 2.16, "share_of_its_oxygens_on_Si": 0.89, "share_of_its_oxygens_on_Hf": 0.56}, "Zr": {"effective_coordination_number": 5.27, "oxygen_bond_angstrom": 2.077, "share_of_its_oxygens_on_Si": 0.24, "share_of_its_oxygens_on_Hf": 0.76}}, "Si_O_Si_bridges": 40, "oxygens_on_one_Si": 16, "O_O_bonds": 0}, "structure_from_the_learned_potentials": {"cell_angstrom": [10.5, 10.5, 29.0], "elements": "Si O O O O O Si O O O O O Si Si O Si O O O Si O O O Si O Si Si Si O O Si Si O Si Si Si O O O Si Si O Si O O Si O O O O O Si O Si O O O O Si O Si O Si O O O O O O O O O O O O O O O Hf Hf O O O O O Hf Hf Hf Hf O O O O O O O Hf O Hf Hf O Hf O Hf Hf O O O O O Hf O O O O O O Hf O O O Hf O O Hf Hf O Hf O O Hf O Hf Hf O Hf O O O O O O Hf Hf Zr Zr Hg O O O O Zr Hg O O Hg Hg O O O O Zr O O", "tags": "11011111001111111000010010000111011000100000100000101010101000101110011111122212122121211121221121222221222111211212211212111112221221221112221111111111111111111111", "positions_angstrom": [[0.296, 3.132, 11.204], [5.817, 7.409, 11.627], [5.498, 1.942, 7.776], [6.727, 6.568, 13.918], [10.485, 2.556, 12.675], [3.726, 7.773, 9.958], [2.54, 6.807, 9.436], [0.273, 1.145, 14.903], [8.62, 5.064, 6.676], [3.021, 6.167, 7.982], [2.541, 0.399, 12.036], [10.164, 4.604, 10.86], [5.097, 8.382, 10.563], [3.33, 4.651, 14.704], [4.022, 8.433, 14.267], [2.845, 4.67, 11.522], [7.918, 3.657, 11.116], [2.45, 4.68, 5.773], [6.457, 4.384, 8.005], [3.416, 8.642, 6.237], [3.221, 0.674, 7.416], [8.278, 5.723, 9.238], [1.993, 8.897, 7.033], [6.089, 3.212, 6.953], [3.363, 3.648, 18.107], [8.752, 9.887, 7.298], [2.376, 6.126, 6.467], [6.188, 8.374, 7.788], [5.011, 3.895, 5.95], [3.908, 1.445, 9.886], [7.17, 7.252, 12.516], [4.027, 0.737, 11.401], [9.232, 0.253, 5.998], [8.598, 5.054, 10.699], [3.496, 9.422, 15.511], [0.744, 7.982, 7.559], [3.233, 3.182, 7.768], [9.786, 8.64, 7.47], [1.151, 7.618, 9.093], [7.53, 5.58, 7.792], [8.826, 3.444, 6.577], [0.48, 1.343, 7.616], [0.002, 1.269, 6.056], [3.533, 9.895, 5.206], [2.135, 5.893, 10.693], [3.462, 3.5, 6.169], [7.404, 2.807, 6.106], [4.726, 8.61, 7.17], [8.807, 0.345, 8.617], [3.287, 2.171, 5.262], [7.858, 8.696, 12.776], [3.953, 1.818, 8.317], [8.968, 3.048, 14.699], [2.821, 0.724, 5.809], [1.892, 3.367, 11.278], [9.991, 2.781, 5.649], [4.853, 1.62, 12.452], [9.069, 2.975, 8.119], [8.056, 9.857, 13.932], [6.768, 6.92, 7.37], [9.789, 1.638, 8.676], [0.836, 6.633, 6.629], [9.687, 1.866, 13.905], [7.237, 9.408, 7.124], [4.775, 9.814, 11.18], [10.392, 1.986, 10.122], [2.934, 5.008, 13.117], [3.229, 7.18, 5.556], [1.272, 0.677, 5.295], [8.236, 6.247, 11.779], [10.457, 6.182, 17.33], [6.171, 8.57, 9.366], [7.54, 5.389, 16.452], [8.714, 5.172, 20.15], [8.843, 1.806, 20.066], [9.944, 5.345, 23.744], [1.887, 5.351, 23.784], [7.455, 3.603, 21.976], [0.118, 10.055, 16.333], [0.739, 0.095, 23.364], [0.656, 8.778, 19.784], [9.981, 3.594, 21.787], [1.888, 8.844, 23.784], [5.614, 5.657, 18.967], [4.688, 5.357, 23.725], [10.167, 3.517, 19.628], [3.319, 8.849, 22.249], [1.705, 5.157, 17.59], [4.19, 7.111, 19.44], [4.356, 8.667, 16.662], [4.69, 1.856, 23.727], [0.874, 3.302, 17.979], [9.981, 7.097, 21.788], [4.73, 7.101, 21.767], [0.931, 1.786, 20.066], [6.378, 3.435, 13.864], [8.572, 5.352, 22.272], [1.862, 9.378, 15.627], [8.571, 1.852, 22.271], [0.739, 7.097, 23.366], [7.457, 7.104, 21.976], [5.98, 0.105, 23.359], [4.688, 8.854, 23.723], [7.482, 5.07, 18.543], [0.74, 3.596, 23.366], [2.201, 0.097, 21.966], [4.729, 3.6, 21.771], [9.846, 8.55, 17.433], [9.115, 9.176, 15.017], [3.474, 5.363, 20.258], [5.981, 3.604, 23.359], [8.833, 0.288, 17.765], [6.483, 0.388, 18.857], [7.128, 5.354, 23.788], [3.764, 1.891, 20.123], [2.203, 3.6, 21.969], [9.944, 8.853, 23.743], [10.213, 0.069, 19.625], [9.339, 6.082, 14.576], [1.89, 1.846, 23.783], [3.436, 8.869, 20.176], [5.981, 7.104, 23.356], [6.431, 3.261, 19.05], [0.729, 5.381, 19.595], [7.565, 1.894, 18.009], [8.91, 7.109, 16.32], [0.896, 0.431, 17.908], [3.32, 1.849, 22.252], [7.131, 1.856, 23.794], [7.453, 0.106, 21.977], [4.614, 3.828, 19.62], [7.128, 8.856, 23.789], [3.319, 5.352, 22.251], [4.657, 10.374, 19.543], [2.2, 7.1, 21.964], [8.571, 8.855, 22.27], [8.643, 9.038, 20.05], [5.72, 8.522, 19.143], [3.598, 0.43, 18.038], [4.728, 0.102, 21.77], [9.948, 1.846, 23.74], [9.979, 0.093, 21.784], [10.164, 7.13, 19.394], [5.562, 1.692, 14.617], [2.291, 1.872, 18.53], [5.342, 7.385, 15.428], [0.299, 7.121, 13.477], [6.642, 10.438, 14.429], [3.795, 3.075, 14.734], [8.227, 6.997, 18.451], [2.018, 4.877, 15.607], [7.742, 4.599, 14.632], [5.92, 3.651, 11.346], [3.944, 0.452, 15.156], [8.809, 0.658, 13.281], [1.803, 8.979, 12.584], [2.286, 1.668, 14.023], [6.554, 2.079, 16.315], [4.521, 5.592, 15.286], [7.062, 8.098, 16.466], [2.931, 6.659, 18.029], [7.495, 9.064, 18.346], [4.206, 4.468, 10.746], [8.787, 3.54, 18.058]]}, "structure_after_r2SCAN": {"cell_angstrom": [10.5, 10.5, 29.0], "elements": "Si O O O O O Si O O O O O Si Si O Si O O O Si O O O Si O Si Si Si O O Si Si O Si Si Si O O O Si Si O Si O O Si O O O O O Si O Si O O O O Si O Si O Si O O O O O O O O O O O O O O O Hf Hf O O O O O Hf Hf Hf Hf O O O O O O O Hf O Hf Hf O Hf O Hf Hf O O O O O Hf O O O O O O Hf O O O Hf O O Hf Hf O Hf O O Hf O Hf Hf O Hf O O O O O O Hf Hf Zr Zr Hg O O O O Zr Hg O O Hg Hg O O O O Zr O O", "tags": "11011111001111111000010010000111011000100000100000101010101000101110011111122212122121211121221121222221222111211212211212111112221221221112221111111111111111111111", "positions_angstrom": [[0.256, 3.186, 11.143], [5.689, 7.275, 11.51], [5.498, 1.942, 7.776], [6.557, 6.632, 13.834], [10.462, 2.661, 12.635], [3.64, 7.872, 9.919], [2.517, 6.837, 9.392], [0.155, 1.093, 14.702], [8.62, 5.064, 6.676], [3.021, 6.167, 7.982], [2.45, 0.168, 11.906], [10.17, 4.684, 10.845], [5.052, 8.373, 10.518], [3.085, 4.608, 14.502], [3.99, 8.4, 14.193], [2.849, 4.586, 11.328], [7.92, 3.772, 11.14], [2.45, 4.68, 5.773], [6.457, 4.384, 8.005], [3.416, 8.642, 6.237], [3.221, 0.674, 7.416], [8.286, 5.763, 9.222], [1.993, 8.897, 7.033], [6.089, 3.212, 6.953], [2.699, 3.869, 17.7], [8.752, 9.887, 7.298], [2.376, 6.126, 6.467], [6.188, 8.374, 7.788], [5.011, 3.895, 5.95], [3.857, 1.372, 9.855], [7.031, 7.264, 12.424], [3.93, 0.632, 11.327], [9.232, 0.253, 5.998], [8.61, 5.156, 10.693], [3.439, 9.394, 15.408], [0.744, 7.982, 7.559], [3.233, 3.182, 7.768], [9.786, 8.64, 7.47], [1.116, 7.622, 9.097], [7.53, 5.58, 7.792], [8.826, 3.444, 6.577], [0.48, 1.343, 7.616], [0.002, 1.269, 6.056], [3.533, 9.895, 5.206], [2.164, 5.861, 10.604], [3.462, 3.5, 6.169], [7.404, 2.807, 6.106], [4.726, 8.61, 7.17], [8.807, 0.345, 8.617], [3.287, 2.171, 5.262], [7.549, 8.789, 12.633], [3.953, 1.818, 8.317], [8.759, 2.918, 14.538], [2.821, 0.724, 5.809], [1.857, 3.316, 11.145], [9.991, 2.781, 5.649], [4.611, 1.614, 12.399], [9.069, 2.975, 8.119], [7.906, 9.981, 13.69], [6.768, 6.92, 7.37], [9.789, 1.638, 8.676], [0.836, 6.633, 6.629], [9.589, 1.848, 13.715], [7.237, 9.408, 7.124], [4.833, 9.798, 11.195], [10.326, 1.999, 10.137], [3.003, 4.948, 12.899], [3.229, 7.18, 5.556], [1.272, 0.677, 5.295], [8.215, 6.376, 11.728], [9.802, 6.142, 17.142], [6.159, 8.55, 9.364], [6.897, 5.752, 16.216], [8.124, 5.478, 19.752], [8.123, 2.069, 19.65], [9.206, 5.608, 23.329], [1.148, 5.614, 23.368], [6.716, 3.866, 21.56], [0.047, 9.957, 15.981], [0.0, 0.358, 22.948], [-0.087, 9.044, 19.548], [9.243, 3.857, 21.371], [1.15, 9.107, 23.368], [4.936, 5.953, 18.459], [3.95, 5.62, 23.31], [9.527, 3.788, 19.23], [2.581, 9.112, 21.833], [1.176, 5.28, 17.122], [3.52, 7.402, 18.934], [4.093, 8.548, 16.667], [3.952, 2.119, 23.311], [0.191, 3.506, 17.528], [9.242, 7.36, 21.372], [3.991, 7.364, 21.351], [0.22, 2.053, 19.649], [6.13, 3.563, 13.507], [7.834, 5.615, 21.856], [1.803, 9.354, 15.382], [7.833, 2.115, 21.855], [0.001, 7.36, 22.95], [6.719, 7.367, 21.56], [5.241, 0.368, 22.943], [3.95, 9.117, 23.307], [6.838, 5.355, 18.212], [0.002, 3.859, 22.95], [1.462, 0.36, 21.55], [3.99, 3.863, 21.355], [9.774, 8.46, 17.077], [8.912, 9.217, 14.79], [2.829, 5.662, 19.811], [5.243, 3.866, 22.943], [8.097, 0.366, 17.575], [5.625, 0.67, 18.235], [6.39, 5.617, 23.373], [3.072, 2.151, 19.679], [1.465, 3.863, 21.553], [9.206, 9.116, 23.327], [9.457, 0.341, 19.238], [9.001, 5.956, 14.538], [1.152, 2.109, 23.368], [2.659, 9.118, 19.709], [5.243, 7.367, 22.94], [5.788, 3.542, 18.725], [0.174, 5.531, 19.325], [6.965, 2.115, 17.769], [8.454, 7.302, 15.976], [0.198, 0.588, 17.567], [2.582, 2.112, 21.836], [6.393, 2.119, 23.378], [6.715, 0.369, 21.561], [3.947, 4.093, 19.222], [6.39, 9.118, 23.374], [2.581, 5.614, 21.835], [3.93, 10.653, 19.185], [1.462, 7.362, 21.548], [7.833, 9.118, 21.854], [7.965, 9.327, 19.696], [5.113, 8.849, 19.132], [2.817, 0.577, 17.643], [3.989, 0.365, 21.354], [9.21, 2.109, 23.324], [9.241, 0.356, 21.369], [9.598, 7.256, 19.061], [5.328, 1.818, 14.343], [1.579, 2.092, 18.126], [5.156, 7.226, 15.308], [0.101, 6.836, 13.414], [6.637, 10.774, 14.266], [3.468, 3.023, 14.653], [7.71, 7.315, 18.115], [1.654, 4.993, 15.179], [7.393, 4.334, 14.73], [5.953, 3.825, 10.974], [3.971, 0.397, 15.103], [8.797, 0.647, 12.968], [1.647, 8.703, 12.473], [2.189, 1.537, 13.718], [6.358, 2.726, 15.927], [4.227, 5.488, 15.231], [6.707, 8.42, 16.126], [2.107, 6.944, 17.64], [6.719, 9.291, 18.02], [4.142, 4.286, 10.472], [8.132, 3.827, 17.689]]}, "run_times": ["melt and quench of 2 cells with the learned potential PET-MAD, 64 runs (164 atoms): 2,432 to 6,068 s each on 4 vCPUs (AMD EPYC, Intel Xeon).", "r²SCAN relaxation, 117 runs (164 atoms): 139 to 2,108 s each on 16 vCPUs (AMD EPYC, Intel Xeon).", "HSE06 single point, 2 runs (164 atoms): 415 to 482 s each on 16 vCPUs (AMD EPYC)."]}